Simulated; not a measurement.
{"formula": "Zn3GeF8", "space_group": "Cm", "property": "dielectric response", "method": {"name": "r²SCAN perturbation theory, at 0 K", "program": "dft", "known_error": "In our tests against measurements, in r²SCAN, electronic permittivities of main-group and closed-shell compounds were typically 4% too high (65 crystals)."}, "notes": ["The indices and the reflectance, at normal incidence, hold well below the gap and above the vibrations, and the polarisability is by Clausius and Mossotti's relation. A single permittivity is a mean over directions, and the single index and the reflectance follow from the mean electronic permittivity. The principal indices are listed lowest first, and the birefringence is their spread.", "Tensors have x along a and y in the plane of a and b, and a Born tensor is that of the atom at its site's listed position, with a row for each direction of the field. An element's sites are numbered in the structure's order.", "The listed frequencies are harmonic, at Γ and transverse, with each degenerate set given once, and a negative one is imaginary. Stability away from Γ wasn't calculated.", "The remaining notes are on the crystal's structure and ground state.", "The gap of a halide in r²SCAN is typically 25 to 35% too narrow, by our tests."], "caution": "Some of these results are doubtful; see the notes after them.", "values": {"static_permittivity": null, "electronic_permittivity": 2.3, "ionic_permittivity": null, "refractive_index": 1.52, "principal_refractive_indices": [1.489, 1.525, 1.533], "birefringence": 0.044, "reflectance_below_the_gap": 0.042, "electronic_polarisability_Å3_per_formula_unit": 13.2, "static_permittivity_tensor": null, "electronic_permittivity_tensor": [[2.32, 0, 0.01], [0, 2.35, 0], [0.01, 0, 2.22]], "born_charges_e": [{"site": "Zn1", "mean": 2.18, "tensor": [[2.22, 0, -0.07], [0, 2.32, 0], [-0.01, 0, 1.99]]}, {"site": "Zn2", "mean": 2.14, "tensor": [[2.27, 0, -0.01], [0, 2.11, 0], [0.13, 0, 2.04]]}, {"site": "Zn3", "mean": 2.33, "tensor": [[2.27, 0, 0.1], [0, 2.21, 0], [-0.11, 0, 2.5]]}, {"site": "Ge", "mean": 2.63, "tensor": [[2.51, 0, -0.07], [0, 3.3, 0], [0, 0, 2.1]]}, {"site": "F1", "mean": -1.07, "tensor": [[-1.6, 0, 0.16], [0, -0.68, 0], [0.17, 0, -0.94]]}, {"site": "F2", "mean": -1.12, "tensor": [[-1.21, 0, -0.06], [0, -0.59, 0], [-0.03, 0, -1.55]]}, {"site": "F3", "mean": -1.1, "tensor": [[-0.95, 0, -0.05], [0, -0.63, 0], [0.01, 0, -1.72]]}, {"site": "F4", "mean": -1.08, "tensor": [[-0.62, 0, 0.33], [0, -0.55, 0], [0.44, 0, -2.07]]}, {"site": "F5", "mean": -1.13, "tensor": [[-1.07, 0, -0.09], [0, -1.62, 0], [-0.09, 0, -0.71]]}, {"site": "F6", "mean": -1.24, "tensor": [[-1.75, 0, -0.12], [0, -1.46, 0], [-0.34, 0, -0.51]]}, {"site": "F7", "mean": -1.13, "tensor": [[-1.1, 0, -0.12], [0, -1.58, 0], [-0.13, 0, -0.72]]}, {"site": "F8", "mean": -1.4, "tensor": [[-0.96, 0, 0.01], [0, -2.83, 0], [-0.04, 0, -0.4]]}], "infrared_active_frequencies_cm-1": [-30, 48, 49, 92, 99, 106, 120, 121, 131, 134, 136, 140, 154, 166, 173, 189, 208, 222, 237, 276, 290, 305, 314, 321, 337, 355, 375, 399, 424, 482, 526, 549, 579], "permittivity_that_each_adds": null, "other_optical_frequencies_cm-1": [], "highest_polar_longitudinal_frequency_cm-1": 620}, "structure": {"cell": {"a": 11.859, "b": 4.043, "c": 8.553, "beta": 116.78}, "sites": [["Zn", "2a", 0, 0, 0], ["Zn", "2a", 0.0907, 0, 0.4676], ["Zn", "2a", 0.2743, 0, 0.9261], ["Ge", "2a", 0.3608, 0, 0.4214], ["F", "2a", 0.0947, 0, 0.87], ["F", "2a", 0.1039, 0, 0.2546], ["F", "2a", 0.2372, 0, 0.6773], ["F", "2a", 0.3198, 0, 0.1887], ["F", "2a", 0.4666, 0, 0.9897], ["F", "2a", 0.5437, 0, 0.4758], ["F", "2a", 0.8172, 0, 0.9472], ["F", "2a", 0.9073, 0, 0.4063]], "relaxed_in": "r²SCAN", "starting_structure": "a calculated one from the Alexandria database"}, "ground_state": {"method": "r²SCAN", "program": "dft", "energy_above_hull_meV_per_atom": 109, "magnetic_order": "none"}, "notes_on_the_results": {"notes": ["The static permittivity is too unsure to count as a result. A vibration at Γ is imaginary, at 30i cm⁻¹, so in r²SCAN the crystal would distort, unless zero-point motion or heat holds it. The ions' response holds only at a minimum. Moving the atoms along the vibration at 30i cm⁻¹ would lower the space group to P1. From the electrons and the real vibrations alone, the static permittivity would be 11.6 along b, and from 4.69 to 6.59 in the plane of a and c, with a mean of 7.62. That leaves out a polar vibration that came out imaginary or at zero, so a real crystal's value may be far higher for a field along that vibration's dipole.", "The lowest optical vibration's kinetic energy is 70% Ge and 26% F, and the highest one's 88% F.", "By site, the lowest vibration's kinetic energy is 70% Ge and 18% F8."]}, "run_times": {"this_property": ["r²SCAN DFPT Γ-point phonons, permittivity and Born charges with their ground state (12 atoms, 54 k-points, further k-points of its own for the field's response): 43 s on 16 vCPUs (Intel Xeon)."]}}